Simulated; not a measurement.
{"fragment": "HI", "formula": "HI", "covered_by": "hfac*, 3 in the cell, or 1.9 a nm²", "abbreviations": {"hfac": "hexafluoroacetylacetonate, C5HO2F6"}, "face": "Ir(111)", "about": "Part of a network of reactions for the thermal atomic layer deposition of Ir on itself. The slab was cut from the crystal at rev-vdW-DF2's lattice (a = 3.859 Å), and is 11.1 Å thick, with its lowest 67% of atoms held. In rev-vdW-DF2's tests of this slab with Cl, CO and an adatom, a finer k-mesh than the energies' moved an energy of adsorption by up to 0.02 eV (1.0%), a wider cell (where the site was the same) by 0.05 eV (2.3%), and more held layers by 0.06 eV (2.9%), where the percentages are of those energies' mean size.", "method": "Plane-wave PAW DFT in our DFT code. rev-vdW-DF2 made the structures and vibrations, from starts that learned potentials proposed, and r²SCAN+rVV10, optB88-vdW and RPBE are single points on those structures. optB88-vdW is close kin to rev-vdW-DF2, so their agreement shows little. RPBE has no dispersion, so it binds large fragments too weakly, to the slab and to each other. A star marks what is adsorbed. Energies are electronic, with no zero-point energy unless they say so. PET-MAD ran with D3 dispersion. The slab is Ir150, with its lowest 100 atoms held, in a cell of 1.61 nm² by 30 Å, with a dipole correction. Its k-mesh is 2×2 shifted for structures and 3×3 shifted for energies, which are extrapolated from a Gaussian smearing of 0.2 eV. Each energy had a search for lower electronic states. rev-vdW-DF2's also tested for a magnet, and the other methods have spin only where it found one. In a bond or a structure the slab's atoms are marked (s) and the layer's (l), and z is from the slab's highest atom under the layer alone. Atoms count as bonded within 1.22 times the sum of their covalent radii plus 0.1 Å, and hollows of different stacking aren't told apart. Wavenumbers are with the slab held still, so by the reduced mass the stretch of a bond to one of its atoms is too low, by up to about half where that atom is much the lighter. The layer is held still too, so the stretch of a heavy atom's bond to one of its light atoms can be several times too low. The layer's copies are spectators, and whatever the equation names is added to them. Every structure has that same count, which stay whole on the slab but are arranged anew, and its energy is taken against the layer alone, as its own search arranged it, which needn't be the lowest way. What is added can squeeze the spectators into the rest of a small cell, which can cost more than on a wide face at this coverage. Only a metal atom that is added, bare or in a complex, may bond to spectators, and not if one of its ligands is their like. Any other bond to one counts as another species, and so as another step. Whether such a layer would form, or last at a process's temperature, isn't tested here.", "the_layer_alone_in_rev-vdW-DF2": {"copies_by_their_bonds": {"C to 1 Ir (×2); O to 1 Ir (×2)": 3}}, "known_errors": ["Against 9 binding energies of H, O and small molecules on Ru, Rh and Ir, derived from measurements, the mean absolute error was 0.33 eV (29% of the mean size) in rev-vdW-DF2, 0.49 (43%) in r²SCAN+rVV10, 0.33 (29%) in optB88-vdW and 0.29 (25%) in RPBE. In rev-vdW-DF2, all of them were too strong. RPBE's error is mostly that of NH₃ and two alkanes, which it binds too weakly or not at all. In rev-vdW-DF2, 7 differences between them of over 0.2 eV (0.61 on average) were 25% off, and 100% had the right sign. So rev-vdW-DF2 missed our pass mark (0.2 eV and 25%, with differences under 50% off and 85% right in sign). Trends between faces are barely tested. No measured case had a halogen, a precursor or a large ligand, or was on Mo or a compound.", "That check is of clean faces. Among spectators only two values were checked, water's binding among O on Ru and CO's barrier to burning among O on Rh (with 0.44 of a layer, against the measured 0.5), and the mean absolute error was 0.18 eV (20% of the mean size) in rev-vdW-DF2, 0.33 (37%) in r²SCAN+rVV10, 0.18 (21%) in optB88-vdW and 0.27 (30%) in RPBE. These are too few for a pass.", "A lower arrangement may exist. A fragment that is no step's reactant has seldom had such a start.", "Of 161 random states and tops on covered faces, a search twice as long from another seed found one lower by over 0.1 eV for 29 (18%), by 1.12 eV at most, and only a higher one for 25. It found one for 1 of the 2 that had none.", "In 14 random cases with no spin in the narrower cells, VASP's r²SCAN+rVV10 gave the saddles' heights over their two ends within 0.008 eV of this program's on average (1.0% of their mean size), and 0.04 eV at worst."], "search": "The learned potential PET-MAD relaxed 56 starts, and then 32 changes to the lowest. Some were set aside, as it broke up (31 starts); it bonded to a spectator (5 starts). Another learned potential relaxed the lowest again. DFT relaxed 5 of the proposed structures. The given state is from one that was taken from the path of a step.", "reaction": "HI(g) → HI*", "its_energy_eV": {"covered": {"rev-vdW-DF2": -0.78, "r²SCAN+rVV10": -0.96, "optB88-vdW": -0.85, "RPBE": 0.04, "range": "1.00 eV, 152% of their mean size (0.18 eV without RPBE)", "signs": "differ, but only by RPBE's"}}, "in_rev-vdW-DF2": {"bonded": "I to 1 Ir", "bonds_to_the_slab_Å": {"I1–Ir(s)": [2.69]}, "own_bonds_Å": {"I1–H2": 1.65}, "bader_charge_e": 0.32, "bader_charges_e": {"I1": 0.33, "H2": -0.01}, "work_function_eV": {"the_layer_alone": 6.14, "with_it": 5.69}, "wavenumbers_cm-1": "27 31 88 101 452 2056", "to_the_nearest_spectators_Å": ["H2–F(l) 2.71", "I1–F(l) 4.10", "I1–F(l) 4.15"], "structure_Å": "I1 0.00 0.00 2.67; H2 -0.89 -1.34 3.04; Ir(s) -0.06 -0.07 -0.01; F(l) -2.98 -3.06 2.96; F(l) -0.98 3.87 3.61; F(l) -4.02 1.01 2.86"}, "notes": ["So that value says nothing of the layer's effect, and isn't given."], "run_times": ["a search for a fragment's layers with the learned potential PET-MAD (234 atoms): 5,997 s on 16 vCPUs (AMD EPYC).", "anneals by molecular dynamics, and relaxations with a learned potential, and not DFT (192 atoms): 169 s on one shared H100.", "relaxations with a learned potential, and not DFT, 2 runs (192 to 194 atoms): 1 to 3 s each on one shared H100.", "rev-vdW-DF2 relaxation of a slab in our DFT code, 9 runs (192 to 194 atoms): 476 to 1,842 s each on 16 vCPUs (AMD EPYC, Intel Xeon).", "a run of our DFT code that needed more memory, 3 runs (192 to 194 atoms): 425 to 509 s each on 16 vCPUs (AMD EPYC, Intel Xeon).", "a run of our DFT code that needed more memory (192 atoms): 1,212 s on 32 vCPUs (AMD EPYC).", "rev-vdW-DF2 single point on a slab in our DFT code, with a search for lower electronic states (192 atoms): 1,584 s on 60 vCPUs (Intel Xeon).", "a search for a fragment's poses with the learned potential PET-MAD (152 atoms): 255 s on 16 vCPUs (AMD EPYC).", "a search for a fragment's poses among spectators with the learned potential PET-MAD (194 atoms): 986 s on 16 vCPUs (AMD EPYC).", "rev-vdW-DF2 single point on a slab in our DFT code, with a search for lower electronic states, 2 runs (192 to 194 atoms): 1,171 to 1,978 s each on 32 vCPUs (AMD EPYC, Intel Xeon).", "r²SCAN+rVV10 single point on a slab in our DFT code, with a search for lower electronic states, 2 runs (192 to 194 atoms): 1,039 to 4,840 s each on 16 vCPUs (AMD EPYC, Intel Xeon).", "optB88-vdW single point on a slab in our DFT code, with a search for lower electronic states, 2 runs (192 to 194 atoms): 357 to 569 s each on 16 vCPUs (AMD EPYC, Intel Xeon).", "RPBE single point on a slab in our DFT code, with a search for lower electronic states, 2 runs (192 to 194 atoms): 304 to 441 s each on 16 vCPUs (AMD EPYC, Intel Xeon).", "rev-vdW-DF2 single point on a slab in our DFT code, with a search for lower electronic states (192 atoms): 203 s on 16 vCPUs (AMD EPYC).", "rev-vdW-DF2 force constants of an adsorbate by finite differences in our DFT code (194 atoms): 953 s on 16 vCPUs (AMD EPYC)."]}